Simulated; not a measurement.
{"formula": "Sr3CaCu2O6", "space_group": "Cm", "property": "band gap and magnetic moments under pressure", "method": {"name": "r²SCAN, from cells of slightly less and more volume with the shape and atoms relaxed, at 0 K", "program": "dft", "known_error": "In our tests of r²SCAN on nine mostly stiff crystals without moments, the gap's dE/d ln V was on average 1.0 eV from the measured one and its dE/dP 7 meV per GPa, though a soft crystal's error per GPa can be many times that, and those tests say nothing of a magnet's slopes."}, "notes": ["The remaining notes are on the crystal's structure and ground state.", "r²SCAN can choose the wrong magnetic order, or give one to a crystal that really has none."], "caution": "Some of these results are doubtful; see the notes after them.", "values": {"gap_slope_with_pressure_meV_per_GPa": -1.7, "gap_slope_with_log_volume_eV": 0.19, "least_direct_gap_slope_with_log_volume_eV": 0.26, "log_moment_slope_with_log_volume": 0.14, "hydrostatic_bulk_modulus_GPa": 109}, "structure": {"cell": {"a": 12.984, "b": 3.881, "c": 6.897, "beta": 105.38}, "sites": [["Sr", "2a", 0, 0, 0], ["Sr", "2a", 0.002, 0, 0.4969], ["Sr", "2a", 0.2964, 0, 0.6463], ["Ca", "2a", 0.2959, 0, 0.1459], ["Cu", "2a", 0.649, 0, 0.3141], ["Cu", "2a", 0.6499, 0, 0.8316], ["O", "2a", 0.1521, 0, 0.3156], ["O", "2a", 0.1526, 0, 0.8334], ["O", "2a", 0.4906, 0, 0.2435], ["O", "2a", 0.4941, 0, 0.7446], ["O", "2a", 0.8041, 0, 0.3887], ["O", "2a", 0.804, 0, 0.9119]], "relaxed_in": "r²SCAN", "starting_structure": "a calculated one from the Materials Project"}, "ground_state": {"method": "r²SCAN", "program": "dft", "energy_above_hull_meV_per_atom": 11, "band_gap_eV": 1.05, "magnetic_order": "antiferromagnetic"}, "notes_on_the_results": {"notes": ["With 2% less and more volume (steps of 0.02 in ln V), and the shape and atoms relaxed, in the same magnetic order, the pressure changes by +2.28 and −2.09 GPa, which is a bulk modulus of 109 GPa. Each 1% of volume changes a by 0.27%, b by 0.28% and c by 0.47%, and the angles too.", "The r²SCAN gap changes by −4 meV when squeezed and by +4 meV when stretched, so dE/d ln V is 0.19 eV and dE/dP is −1.7 meV per GPa.", "The least direct gap changes by −5 meV when squeezed and by +5 meV when stretched, so its dE/d ln V is 0.26 eV and its dE/dP is −2.4 meV per GPa.", "The integral of the spin density's size, which is 0.13 μB per atom, changes by −0.30% when squeezed and by +0.24% when stretched, so d ln m/d ln V is 0.14.", "A slope of under 1 eV in the volume is within the method's error, so even its sign is unsure.", "The remaining notes are on the crystal's structure and ground state.", "Without a U, the gap in r²SCAN of a compound with moments on an open d shell can be several times too narrow."]}, "run_times": {"this_property": ["r²SCAN relaxation in a fixed cell, 9 runs (24 atoms, 120 k-points, spin-polarised): from 72 s (3 steps) to 2.1 min (4 steps) on 16 vCPUs (AMD EPYC), summing to 14 min.", "r²SCAN single point with band energies, 3 runs (24 atoms, 120 k-points, bands at 84 k-points, spin-polarised): 79 to 88 s each on 16 vCPUs (AMD EPYC), summing to 4.1 min.", "Together these used 5.0 vCPU-hours."]}}